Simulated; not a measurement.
{"formula": "Rb3Ac(AsO4)2", "space_group": "P-3m1", "property": "effective masses", "method": {"name": "r²SCAN without spin–orbit coupling or phonons, as the bare bands' conductivity masses, averaged over each edge's carriers at 300 K", "program": "The DFT code and BoltzTraP2 26.3.1"}, "notes": ["A carrier's mass is the harmonic mean over directions.", "The distance to the next band is the least at one k-point, among the states within 0.1 eV of the edge.", "Spin–orbit coupling on its heavy atoms can change the masses markedly.", "The remaining notes are on the crystal's structure and ground state.", "The gap in r²SCAN is typically 20 to 30% too narrow, by our tests."], "caution": "Some of these results are doubtful; see the notes after them.", "values": {"electron_mass_mₑ": 0.44, "electron_masses_by_direction_mₑ": {"in the ab plane": 0.44, "along c": 0.42}, "electron_density_of_states_mass_mₑ": 0.43, "effective_density_of_conduction_states_at_300_K_per_cm3": 7.1e+18, "conduction_bottom_at": "Γ", "distance_to_the_next_conduction_band_eV": 1.67, "hole_mass_mₑ": 6.3, "hole_masses_by_direction_mₑ": {"in the ab plane": 6.0, "along c": 7.1}, "hole_density_of_states_mass_mₑ": 11, "effective_density_of_valence_states_at_300_K_per_cm3": 9.3e+20, "valence_top_at": "Γ", "distance_to_the_next_valence_band_eV": 0.0}, "structure": {"cell": {"a": 6.164, "c": 8.087}, "sites": [["Rb", "1a", 0, 0, 0], ["Rb", "2d", "1/3", "2/3", 0.292], ["Ac", "1b", 0, 0, 0.5], ["As", "2d", "1/3", "2/3", 0.7614], ["O", "2d", "1/3", "2/3", 0.9654], ["O", "6i", 0.1851, 0.8149, 0.6816]], "relaxed_in": "r²SCAN", "starting_structure": "a calculated one from the Alexandria database"}, "ground_state": {"method": "r²SCAN", "program": "dft", "energy_above_hull_meV_per_atom": 16, "magnetic_order": "none"}, "notes_on_the_results": {"notes": ["Two bands meet at the valence top, to within 5 meV."], "on_the_method": {"known_error": "We have no test on bands as narrow as its holes', whose masses depend strongly on the functional, and whose real carriers often hop as small polarons, while in our tests the electrons' masses of 12 semiconductors were 8% off HSE06's."}}, "run_times": {"this_property": ["r²SCAN single point with band energies (14 atoms, 36 k-points, bands at 31 k-points): 12 s on 4 vCPUs (AMD EPYC).", "r²SCAN single point with band energies, 4 runs (14 atoms, 36 k-points): from 5 s (bands at 60 k-points) to 29 s (bands at 320 k-points) on 16 vCPUs, summing to 64 s.", "BoltzTraP2, band interpolation and Boltzmann transport (14 atoms, 5 bands, 223 irreducible k-points): 5 s on 4 vCPUs (AMD EPYC).", "Together these used 18 vCPU-minutes."]}}